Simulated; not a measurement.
{"formula": "CaV5O7", "space_group": "P2_1/m", "property": "magnetic ground state among collinear orders", "method": {"name": "r²SCAN+U (U = 1 eV on V)", "program": "dft", "known_error": "On oxides and halides with a U in our tests, it told rightly whether a magnet has a net moment or is an antiferromagnet in 158 of 184, missed measured ordered moments by 0.3 μB on average, and gave an order to 10 of 11 that really have none. Its competing phases and elements may have used one too. Put on one zero, their energies agreed within 0.13 meV per atom in nine of ten, but about one magnetic run in fifty ended in another state."}, "notes": ["The moments are spins alone, and a site's is that within a sphere whose radius is about 0.4 of its atom's shortest bond.", "A label such as V1 counts that element's sites, in the structure's order.", "In our tests on oxides, the gap in r²SCAN with a U missed measured ones by 0.5 eV on average, and was about as often too wide as too narrow.", "With a U, an order of the d orbitals can distort a crystal far more than it really does."], "caution": "Some of these results are doubtful; see the notes after them.", "values": {"magnetic_order": "antiferromagnetic", "kind_of_order_is_decided_in_this_method": true, "net_moment_μB_per_formula_unit": 0.0, "site_moments_μB": {"V1": [2.09, -2.09], "V2": [2.06, -2.06], "V3": [1.53, -1.53]}, "list_of_orders": [{"order": "spins opposed in none of the V2–V3 pairs at 3.00 Å, all of the V1–V1 pairs at 3.02 Å, all of the V1–V2 pairs at 3.03 Å, all of the V2–V3 pairs at 4.26 Å, none of the V1–V2 pairs at 4.28 Å and none of the V2–V3 pairs at 4.29 Å", "energy_meV_per_magnetic_atom": -124}, {"order": "the ground state's order (spins opposed in all of the V2–V3 pairs at 3.00 Å, all of the V1–V1 pairs at 3.02 Å, all of the V1–V2 pairs at 3.03 Å, none of the V2–V3 pairs at 4.26 Å, none of the V1–V2 pairs at 4.28 Å and none of the V2–V3 pairs at 4.29 Å)", "energy_meV_per_magnetic_atom": -123}, {"order": "spins opposed in none of the V2–V3 pairs at 3.00 Å, none of the V1–V1 pairs at 3.02 Å, all of the V1–V2 pairs at 3.03 Å, none of the V2–V3 pairs at 4.26 Å, all of the V1–V2 pairs at 4.28 Å and all of the V2–V3 pairs at 4.29 Å", "energy_meV_per_magnetic_atom": -116}, {"order": "spins opposed in all of the V2–V3 pairs at 3.00 Å, none of the V1–V1 pairs at 3.02 Å, all of the V1–V2 pairs at 3.03 Å, all of the V2–V3 pairs at 4.26 Å, all of the V1–V2 pairs at 4.28 Å and all of the V2–V3 pairs at 4.29 Å", "energy_meV_per_magnetic_atom": -102}, {"order": "parallel spins", "energy_meV_per_magnetic_atom": 0}]}, "structure": {"cell": {"a": 3.032, "b": 17.737, "c": 5.237, "beta": 106.18}, "sites": [["Ca", "2e", 0.1971, 0.25, 0.4231], ["V", "2a", 0, 0, 0], ["V", "4f", 0.2753, 0.574, 0.5434], ["V", "4f", 0.4494, 0.1504, 0.922], ["O", "2e", 0.5359, 0.25, 0.078], ["O", "4f", 0.0897, 0.1095, 0.1769], ["O", "4f", 0.1888, 0.6724, 0.3358], ["O", "4f", 0.3654, 0.0384, 0.7354]], "relaxed_in": "r²SCAN+U (U = 1 eV on V)", "starting_structure": "a calculated one from the Materials Project"}, "ground_state": {"method": "r²SCAN+U", "program": "dft", "energy_above_hull_meV_per_atom": 17}, "notes_on_the_results": {"notes": ["By their coarse meshes of k-points, the list's energies can be several meV off.", "The crystal's relaxation began in space group Cmc2_1 with 26 atoms in the primitive cell, and didn't keep that symmetry.", "Spins are opposed in all of the V2–V3 pairs at 3.01 Å and in all of the V1–V1 pairs at 3.03 Å. The pairs that O bridges at over 140° are V–O–V at 4.23 to 4.41 Å (176 to 179°), all parallel.", "This is the lowest state found from 69 collinear starts. The list's distances and energies, per V, are from rougher runs with fewer k-points, on the structure relaxed from parallel spins. With the two compared states relaxed and with the full k-points, this state lies 160 meV per V below parallel spins. The order that is lowest in the list ends 11.4 meV per V above this one. The list leaves out further states, from −115 up.", "The electrons with a U may settle in several states, and this is the lowest that a search found in this cell. The orbitals with a U have less symmetry than the starting structure, and the atoms were free to follow."]}}